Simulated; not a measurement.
{"formula": "TaFe0.5Ru0.5P", "space_group": "Pnma", "property": "random alloy", "of": {"alloy": "TaFe1-xRuxP", "x": 0.5}, "method": {"name": "r²SCAN on a special quasirandom cell of 60 atoms, at 0 K and without the entropy of mixing", "program": "The DFT code, and icet 4.0 for the arrangement", "known_error": "We have no test on such alloys, and in our tests on eight alloys of two metals, the mixing energy missed the measured or fitted one by 17 meV per atom on average, and by 48 in Cu–Au."}, "notes": ["Neither end member was found to have moments, and the cell was calculated without spin.", "r²SCAN puts the magnetic metals Cr, Fe and Co too low in energy beside many of their compounds, so one that has been made can seem unstable, most of all where that element is among its competing phases. In our tests, the formation energies of CoSb, Co₂P, Zr₂Co, HfCo₂, FeGe, FeSi and Cr₃Si lay about 0.1 to 0.2 eV per atom above measured ones, but those of Pt's alloys with Cr or Fe (CrPt₃, FePt, FePt₃ and Fe₃Pt) lay about as far below."], "structure": {"cell": {"a": 6.195, "b": 3.644, "c": 7.032}, "sites": [["Ta", "4c", 0.0231, 0.25, 0.174], [{"Fe": 0.5, "Ru": 0.5}, "4c", 0.143, 0.25, 0.5635], ["P", "4c", 0.2727, 0.25, 0.8777]], "relaxed_in": "r²SCAN", "starting_structure": "one between the relaxed TaFeP and TaRuP, both begun in the structure of TaFeP, which is a calculated one from the Materials Project"}, "values": {"mixing_energy_meV_per_atom": 18.3, "interaction_parameter_eV_per_shared_site": 0.219, "formation_energy_eV_per_atom": -0.771, "density_g_per_cm3": 12.15, "volume_Å3_per_atom": 13.23, "volume_above_vegards_law_percent": 0.4}, "ground_state": {"method": "r²SCAN", "program": "dft", "energy_above_hull_meV_per_atom": 18}, "notes_on_the_results": {"notes": ["The mixing energy takes the end members on the cell's own k-points, and would be 18.3 meV per atom with them on their usual meshes. In our tests on small cells of metals, the k-points left errors of up to 4 meV per atom in the mixing energy.", "The structure is the supercell's average, in TaFeP's symmetry, and the atoms lie up to 0.10 Å from its sites. A learned potential took the relaxation's first steps, and DFT finished it.", "The formation energy is relative to bcc Ta, ferromagnetic bcc Fe, hcp Ru and black P (measured enthalpies usually start from red P or else from white P, which lies higher)."]}, "run_times": {"this_property": ["r²SCAN single point, 13 runs (12 atoms): from 8 s (240 k-points, light settings) to 41 s (224 k-points, spin-polarised, light settings) on 4 vCPUs (AMD EPYC), summing to 4.3 min.", "r²SCAN single point, 8 runs (spin-polarised, light settings): from 9 s (12 atoms, 200 k-points) to 21 s (24 atoms, 120 k-points) on 16 vCPUs (AMD EPYC), summing to 2.2 min.", "r²SCAN relaxation, 7 runs (12 atoms): from 11 s (270 k-points, 6 steps) to 39 s (224 k-points, spin-polarised, 9 steps) on 16 vCPUs (AMD EPYC), summing to 3.5 min.", "r²SCAN single point with band energies, 2 runs (12 atoms, 320 k-points): 11 s (bands at 256 k-points) and 19 s (bands at 815 k-points) on 16 vCPUs (AMD EPYC).", "r²SCAN single point with band energies, 2 runs (12 atoms, 320 k-points): 13 s (bands at 15 k-points) and 18 s (bands at 22 k-points) on 4 vCPUs (AMD EPYC).", "r²SCAN single point with density of states (12 atoms, 128 k-points, 1,024-point k-mesh for the density of states): 8 s on 16 vCPUs (AMD EPYC).", "r²SCAN+SOC single point with density of states (12 atoms, 128 k-points, 1,024-point k-mesh for the density of states): 27 s on 16 vCPUs (AMD EPYC).", "r²SCAN+SOC single point with band energies (12 atoms, 128 k-points, bands at 16 k-points): 12 s on 16 vCPUs (AMD EPYC).", "The learned potential PET-MAD, first guess at the structure, which DFT may not use (12 atoms): 10 s on 4 vCPUs (AMD EPYC).", "r²SCAN single point, 5 runs (12 atoms): from 7 s (200 k-points, light settings) to 24 s (540 k-points) on 4 vCPUs (AMD EPYC), summing to 68 s.", "r²SCAN single point, 3 runs: from 35 s (12 atoms, 720 k-points) to 3.6 min (60 atoms, 144 k-points) on 16 vCPUs (AMD EPYC), summing to 4.8 min.", "r²SCAN relaxation, 2 runs: 11 s (12 atoms, 224 k-points, 7 steps) and 2.8 min (60 atoms, 60 k-points, 5 steps) on 16 vCPUs (AMD EPYC).", "r²SCAN single point with band energies, 3 runs (12 atoms, 270 k-points): from 7 s (bands at 61 k-points) to 23 s (bands at 743 k-points) on 16 vCPUs (AMD EPYC), summing to 41 s.", "r²SCAN single point with band energies (12 atoms, 270 k-points, bands at 32 k-points): 14 s on 4 vCPUs (AMD EPYC).", "The learned potential PET-MAD, relaxations of the shaken end members, with the choice of their supercell, 2 runs: 31 s (60 atoms) and 49 s (120 atoms) on 4 vCPUs (AMD EPYC).", "HSE06 single point with band energies, 2 runs (12 atoms, 108 k-points, bands at 5 k-points): 25 to 30 s each on 16 vCPUs (AMD EPYC).", "icet and the learned potential PET-MAD, search for a special quasirandom structure, and its relaxation to start DFT from (60 atoms): 35 s on 4 vCPUs (AMD EPYC).", "Together these used 4.9 vCPU-hours.", "Of these, the runs added for a random alloy's supercell (methods run: r²SCAN, a learned potential, HSE06) used 4.7 vCPU-hours.", "A calculation may also rest on runs that weren't added for it.", "Its runs, timed or not, include those on its pure end members."]}}